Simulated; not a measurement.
{"formula": "NiUO4", "space_group": "Imma", "property": "phonon spectrum", "method": {"name": "harmonic phonons by finite displacements in r²SCAN+U", "program": "The DFT code for the forces and phonopy 4.13 for the interpolation, with our own scripts for the force constants and sums", "known_error": "In our tests of r²SCAN on magnetic insulators, mostly with a U, the highest optical frequency at Γ, without any longitudinal shift, was typically 1% from the measured one and at worst 35% (17 crystals), and the entropy, which lacks the spins' part, up to 22% too low (4)."}, "notes": ["The force constants are from frozen waves at 6 distinct wavevectors, on a superlattice that is at least 11 Å across.", "Its magnetic state has less symmetry than its space group, as has any distortion that comes with it, which can split modes, and where it makes two kinds of one named point, the softer is listed.", "The LO–TO splitting is from Born charges and ε∞ found by perturbation theory with PBEsol+U, on the crystal as relaxed in PBEsol+U, with a U of 6.2 eV on Ni, so the longitudinal modes and the highest frequency are less sure than the rest.", "The optical frequencies at Γ are without the shift of the longitudinal modes.", "The sums over the modes are given whether or not the crystal survives to each temperature, and leave out anharmonicity, thermal expansion and the spins' part.", "An instability between the calculated wavevectors could be missed, as could a weak one to a uniform strain.", "The Debye temperature is that of a Debye spectrum with the same mean frequency, and can lie far from the usual one, which rests on the sound waves.", "Wavevectors q are in the reciprocal axes of the conventional cell.", "The vibrations are calculated without spin–orbit coupling, which can shift them with such heavy atoms.", "The remaining notes are on the crystal's structure and ground state.", "In our tests on oxides of divalent Mn or Ni, the gap in r²SCAN with a U was mostly too narrow, by up to 1.8 eV.", "With spin–orbit coupling a gap in r²SCAN+U is usually too narrow, so it needn't be nearer the real one than the gap without.", "r²SCAN+U can choose the wrong magnetic order, or give one to a crystal that really has none."], "caution": "Some of these results are doubtful; see the notes after them.", "values": {"has_imaginary_modes": false, "highest_frequency_cm-1": 767, "optical_frequencies_at_gamma_cm-1": [61, 104, 138, 142, 164, 170, 176, 188, 194, 217, 236, 248, 248, 270, 284, 289, 290, 295, 309, 351, 351, 375, 411, 412, 420, 513, 522, 528, 557, 562, 607, 725, 735], "highest_longitudinal_frequency_at_gamma_cm-1": 758, "frequencies_at_zone_boundary_cm-1": {"q = (1/2, 1/2, 0)": [64, 64, 110, 110, 159, 159, 166, 166, 182, 182, 188, 189, 221, 222, 246, 246, 258, 258, 310, 310, 316, 316, 357, 358, 363, 363, 383, 383, 516, 516, 564, 565, 684, 684, 730, 730], "q = (0, 1/2, 1/2)": [71, 74, 80, 88, 138, 148, 151, 164, 169, 172, 173, 214, 217, 245, 249, 252, 257, 273, 292, 319, 321, 336, 336, 349, 351, 361, 452, 459, 554, 556, 563, 576, 602, 617, 714, 736], "q = (1/2, 0, 1/2)": [72, 73, 105, 120, 125, 127, 148, 165, 176, 181, 196, 199, 213, 244, 251, 262, 279, 281, 281, 299, 323, 330, 346, 347, 356, 360, 394, 396, 509, 528, 541, 592, 665, 679, 707, 748], "q = (0, 0, 1)": [73, 78, 89, 96, 102, 129, 150, 157, 176, 185, 232, 232, 235, 238, 240, 243, 252, 284, 294, 300, 314, 314, 320, 350, 373, 393, 399, 507, 533, 545, 547, 569, 615, 656, 699, 743]}, "dispersion_cm-1": {"(ζ, 0, 0)": {"ζ = 0": [0, 0, 0, 61, 104, 138, 142, 164, 170, 176, 190, 217, 229, 236, 248, 248, 270, 284, 290, 295, 298, 309, 351, 351, 375, 411, 412, 420, 513, 522, 528, 562, 607, 725, 735, 758], "ζ = 1/2*": [50, 63, 80, 124, 127, 133, 145, 180, 181, 184, 210, 217, 223, 239, 246, 250, 266, 291, 297, 298, 300, 315, 334, 342, 359, 374, 398, 405, 509, 521, 524, 612, 648, 693, 706, 764], "ζ = 1": [73, 78, 89, 96, 102, 129, 150, 157, 176, 185, 232, 232, 235, 238, 240, 243, 252, 284, 294, 300, 314, 314, 320, 350, 373, 393, 399, 507, 533, 545, 547, 569, 615, 656, 699, 743]}, "(0, ζ, 0)": {"ζ = 0": [0, 0, 0, 61, 104, 138, 142, 164, 170, 176, 188, 194, 217, 236, 248, 250, 270, 284, 289, 290, 295, 351, 351, 351, 375, 411, 420, 504, 522, 528, 557, 562, 607, 636, 725, 735], "ζ = 1/2*": [58, 61, 64, 81, 136, 154, 159, 171, 185, 189, 190, 202, 209, 220, 233, 234, 257, 269, 304, 305, 321, 331, 346, 357, 358, 380, 420, 518, 523, 537, 550, 564, 623, 633, 719, 741], "ζ = 1": [73, 78, 89, 96, 102, 129, 150, 157, 176, 185, 232, 232, 235, 238, 240, 243, 252, 284, 294, 300, 314, 314, 320, 350, 373, 393, 399, 507, 533, 545, 547, 569, 615, 656, 699, 743]}, "(0, 0, ζ)": {"ζ = 0": [0, 0, 0, 61, 104, 138, 142, 164, 171, 176, 188, 194, 235, 236, 248, 248, 270, 284, 289, 295, 309, 318, 351, 351, 375, 411, 412, 421, 513, 528, 557, 562, 607, 624, 725, 738], "ζ = 1/2*": [38, 66, 74, 114, 114, 122, 143, 151, 164, 192, 194, 202, 207, 246, 254, 258, 269, 272, 283, 287, 336, 341, 345, 348, 351, 387, 404, 492, 528, 543, 556, 565, 592, 643, 710, 740], "ζ = 1": [73, 78, 89, 96, 102, 129, 150, 157, 176, 185, 232, 232, 235, 238, 240, 243, 252, 284, 294, 300, 314, 314, 320, 350, 373, 393, 399, 507, 533, 545, 547, 569, 615, 656, 699, 743]}}, "density_of_states": {"bin_width_cm-1": 40, "percent_of_modes": [0, 5, 7, 8, 11, 8, 12, 8, 11, 5, 3, 1, 3, 5, 4, 2, 2, 4, 3, 0]}, "mean_frequency_cm-1": 322, "mean_frequency_by_element_cm-1": {"Ni": 195, "U": 162, "O": 394}, "debye_temperature_of_the_mean_frequency_K": 619, "widest_gap_cm-1": 0, "zero_point_energy_meV_per_atom": 60.0, "vibrational_free_energy_meV_per_atom": {"50 K": 60, "100 K": 58, "200 K": 48, "298 K": 30, "600 K": -64, "1000 K": -244}, "vibrational_entropy_J_per_K_mol_atoms": {"50 K": 1.5, "100 K": 5.4, "200 K": 14.2, "298 K": 21.5, "600 K": 36.8, "1000 K": 49.0}, "isochoric_heat_capacity_J_per_K_mol_atoms": {"50 K": 3.2, "100 K": 8.8, "200 K": 16.4, "298 K": 19.9, "600 K": 23.4, "1000 K": 24.4}, "isochoric_specific_heat_at_298_K_J_per_g_K": 0.332, "mean_on_site_force_constant_N_per_m": {"Ni": 154, "U": 612, "O": 175}, "rms_displacement_along_one_axis_at_298_K_Å": null, "rms_displacement_along_one_axis_at_0_K_Å": null, "rms_displacement_by_axis_at_298_K_Å": null}, "structure": {"cell": {"a": 6.489, "b": 6.899, "c": 6.498}, "sites": [["Ni", "4a", 0, 0, 0], ["U", "4e", 0, 0.25, 0.4663], ["O", "8h", 0, 0.0245, 0.6951], ["O", "8i", 0.1975, 0.25, 0.0308]], "relaxed_in": "r²SCAN+U (U = 2.4 eV on Ni and 1 eV on uranium)", "starting_structure": "a calculated one from the Open Quantum Materials Database"}, "ground_state": {"method": "r²SCAN+U", "program": "dft", "energy_above_hull_meV_per_atom": 10, "magnetic_order": "antiferromagnetic"}, "notes_on_the_results": {"notes": ["No mode is imaginary at the wavevectors that were calculated. Between them the interpolation dips to 6i cm⁻¹ in a few modes, which is probably its own error.", "The zone's boundary is listed only where a wave doubles the cell. The softest mode there has 83% of its kinetic energy on U, and moves the atoms mostly along c. U moves furthest.", "The spectrum has no gap wider than 6 cm⁻¹.", "The displacements are unsettled and may be far off, and the sums at 50 to 200 K are less sure than the rest, since they rest on the longest waves, which the interpolation makes too soft.", "The forces are those of its calculated antiferromagnetic order at 0 K.", "The dispersion's lines are in the reciprocal axes of the conventional cell, and run from Γ up to the wave that doubles the primitive cell. A point with * is interpolated, which is least sure for the lowest branches, and can make a real mode imaginary. At ζ = 0 the longitudinal modes have their shift for that direction. The moments make some equivalent directions unlike. Each line is only one of those, and its indices don't say which. Here the interpolation may well make the lowest modes too soft."]}, "run_times": {"this_property": ["r²SCAN+U single point, 97 runs (spin-polarised): from 76 s (24 atoms, 108 k-points) to 11 min (48 atoms, 54 k-points) on 16 vCPUs, summing to 8.3 h.", "PBEsol+U single point (24 atoms, 32 k-points, spin-polarised): 57 s on 4 vCPUs (AMD EPYC).", "PBEsol+U single point (24 atoms, 128 k-points, spin-polarised): 76 s on 16 vCPUs (AMD EPYC).", "PBEsol+U relaxation (24 atoms, 32 k-points, spin-polarised, 9 steps): 2.0 min on 16 vCPUs (Intel Xeon).", "PBEsol+U single point with band energies, 3 runs (24 atoms, 128 k-points, spin-polarised): from 49 s (bands at 11 k-points) to 79 s (bands at 34 k-points) on 16 vCPUs (AMD EPYC), summing to 3.0 min.", "PBEsol+U DFPT permittivity and Born charges with their ground state (24 atoms, 63 k-points, 128-point k-mesh for the field's response in a reduced basis, spin-polarised): 6.4 min on 16 vCPUs (AMD EPYC).", "phonopy, phonon spectrum and thermal properties from given force constants (12 atoms): 11 s on 4 vCPUs (Intel Xeon).", "phonopy, phonon density of states from given force constants (12 atoms): 5 s on 4 vCPUs (Intel Xeon).", "phonopy, phonon dispersion from given force constants (12 atoms): 1 s on 4 vCPUs (Intel Xeon).", "Together these used 137 vCPU-hours."]}}